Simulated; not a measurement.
{"formula": "V2IrC", "space_group": "R3m", "property": "electric field gradients and quadrupole couplings", "method": {"name": "r²SCAN", "program": "dft", "known_error": "These runs use's own PAW data, which differ from the ground state's."}, "notes": ["The gradients are for atoms at rest. Vzz is the tensor's principal value of largest size. A coupling is the size of eQVzz/h, for the isotope's tabulated quadrupole moment Q (Stone, IAEA, INDC(NDS)-0833, 2021). A site's number counts its element's sites in the structure's order.", "Spin–orbit coupling is left out, which can move the gradients at and beside Ir. In our tests it moved some heavy elements' by next to nothing, and Bi's in Bi₂Se₃ by over half."], "caution": "Some of these results are doubtful; see the notes after them.", "structure": {"cell": {"a": 2.837, "c": 19.59}, "sites": [["V", "3a", 0, 0, 0], ["V", "3a", 0, 0, 0.2172], ["Ir", "3a", 0, 0, 0.4403], ["C", "3a", 0, 0, 0.6085]], "relaxed_in": "r²SCAN", "starting_structure": "a calculated one from the Alexandria database"}, "values": {"sites": {"V1": {"Vzz_1e21_V_per_m2": -0.45, "asymmetry": 0.0, "isotope": "51V", "quadrupole_coupling_size_MHz": 0.567, "highest_NQR_line_MHz": 0.121}, "V2": {"Vzz_1e21_V_per_m2": -0.26, "asymmetry": 0.0, "isotope": "51V", "quadrupole_coupling_size_MHz": 0.322, "highest_NQR_line_MHz": 0.069}, "Ir": {"Vzz_1e21_V_per_m2": -15.5, "asymmetry": 0.0, "Vzz_axis": "along c", "isotope": "191Ir", "quadrupole_coupling_size_MHz": 306, "highest_NQR_line_MHz": 153}, "C": {"Vzz_1e21_V_per_m2": 0.29, "asymmetry": 0.0}}}, "ground_state": {"method": "r²SCAN", "program": "dft", "energy_above_hull_meV_per_atom": 28, "magnetic_order": "none"}, "notes_on_the_results": {"notes": ["By Löwdin's projections in the DFT code, Ir's d orbitals hold 7.89 electrons, and dxy + dx²−y² − (dxz + dyz)/2 − dz² is −0.11, with z along the axis of Vzz. These counts move charge from anions to cations, so they compare only between sites with like neighbours, and to about 0.03 electron. A positive imbalance makes Vzz more positive, but uneven p orbitals, which aren't counted, often outweigh it.", "The gradient at Ir is less sure than the known error says.", "At V1, V2 and C, a coarser mesh of k-points may change the gradient by up to a quarter, or by 0.04 × 10²¹ V/m² where it is small."]}, "run_times": {"this_property": ["r²SCAN single point with electric field gradients (4 atoms, 25,600 k-points): 74 s on 4 vCPUs (Intel Xeon).", "r²SCAN single point with electric field gradients on a coarser k-mesh as a check (4 atoms, 10,800 k-points): 94 s on 4 vCPUs (Intel Xeon).", "r²SCAN single point (4 atoms, 6,125 k-points): 33 s on 4 vCPUs (AMD EPYC).", "Together these used 13 vCPU-minutes."]}}